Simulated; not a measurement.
{"formula": "SrCaRhCu", "space_group": "Amm2", "property": "orbital make-up of the electronic states", "method": {"name": "r²SCAN, with Löwdin's projections of the states", "program": "our DFT code", "known_error": "In our tests on 61 crystals, our DFT code and VASP agreed within 0.05 eV on a centre and 1 point on a share nine times in ten, but another choice of orbitals often changes a share by 10 to 60% of itself, and typically moves a centre by 0.1 eV, or by 0.3 for an early metal's d and 0.7 for a metal's p."}, "notes": ["Our DFT code projects the states on free atoms' orbitals, made orthogonal by Löwdin's method, and our own script averages over energy, so counts and shares are approximate.", "A shell's centre is the mean energy of the middle 80% of its filled states, over all its element's atoms, and its marks are the means around their 10% and 90% points. Its count includes its share of the bonds, so a formally empty shell has one too.", "Energies are from the Fermi level, and states are counted down to −12 eV. A shell may have gaps between its marks, so its centre is a mean and needn't be a level. Weight in a distant band can pull a mark far out, and the centre too.", "Densities of states are of both spins, and are converged to about 5%, except beside narrow peaks and in dips. Those at the Fermi level are averaged over about 0.1 eV, so beside a steep edge they take in its tail.", "The rest of the states lies in shells that aren't named, such as most elements' outer s, or in no orbital, as between the atoms. Most metals' empty p shells aren't projected on, so their neighbours' counts and shares take in part of that weight.", "The empty d shells of Sr and Ca are projected on for the shares, and not for the counts.", "The d shells of Sr and Ca are wide enough to take in part of the neighbours' states, so their weight at the Fermi level can be too high."], "structure": {"cell": {"a": 4.241, "b": 4.279, "c": 10.925}, "sites": [["Sr", "2a", 0, 0, 0], ["Ca", "2b", 0.5, 0, 0.2816], ["Rh", "2a", 0, 0, 0.7066], ["Cu", "2b", 0.5, 0, 0.5941]], "relaxed_in": "r²SCAN", "starting_structure": "a calculated one from the Alexandria database"}, "values": {"filled_shells": {"Rh 4d": {"electrons_per_atom": 9.0, "centre_eV": -1.57, "lower_mark_eV": -3.2, "upper_mark_eV": -0.7}, "Cu 3d": {"electrons_per_atom": 9.8, "centre_eV": -2.88, "lower_mark_eV": -3.3, "upper_mark_eV": -1.7}}, "states_at_the_fermi_level_per_eV_per_atom": 0.36, "mean_states_per_eV_per_atom_in_ranges_from_the_fermi_level": {"−1.5 to 0 eV": 1.19, "−0.3 to 0 eV": 0.59, "0 to 0.3 eV": 0.29, "0 to 1.5 eV": 0.5}, "shares_at_the_fermi_level_percent": {"Rh 4d": 27, "Sr 4d": 22, "Ca 3d": 14, "Cu 3d": 6, "the rest": 31}, "states_at_the_fermi_level_per_eV_per_atom_of_its_element": {"Sr 4d": 0.32, "Ca 3d": 0.2, "Rh 4d": 0.39, "Cu 3d": 0.094}}, "ground_state": {"method": "r²SCAN", "program": "our DFT code", "energy_above_hull_meV_per_atom": 69, "magnetic_order": "none"}, "notes_on_the_results": {"notes": ["Within 1.5 eV of the Fermi level the density of states, per eV and atom and averaged over about 0.1 eV, is highest (2.69) at the lower end of that range. Within 1.5 eV of the Fermi level it is lowest (0.26) at +0.10 eV."]}, "run_times": {"this_property": ["Our DFT code, r²SCAN single point with density of states, 2 runs (4 atoms, 9×9×9 k-mesh, 4,624-point k-mesh for the density of states): 21 to 31 s each on 16 vCPUs (AMD EPYC).", "Of these, the runs added for the analysis of the shells (methods run: r²SCAN) used 5.6 vCPU-minutes.", "Of these, the runs added for the analysis of the Fermi level (methods run: r²SCAN) used 8.3 vCPU-minutes.", "A calculation may also rest on runs that weren't added for it."]}}